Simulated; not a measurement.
{"material": "Im-3m Ta(100) on I4/mmm MoSi₂(001)", "family": "joints between two conductors", "design": {"substrate": "MoSi2", "film": "Ta", "fit": 1}, "method": "One abrupt interface between two stoichiometric slabs in vacuum, at 0 K, with the film strained to the substrate. Indices are on the axes of each space group's standard setting. Each crystal was relaxed beforehand in r²SCAN+rVV10 in VASP. The learned potential PET-MAD ranked its faces and endings, and with D3 chose the arrangement, and but for magnetic metals and some other magnets set the film's thinning and inner displacements and each slab's far face, which DFT holds as they are. r²SCAN+rVV10 in our DFT code (PAW, 480 eV, dipole correction) relaxed up to 6 Å on each side of the interface, and the same atoms of each slab alone, for up to three pairs of endings. The values are those of the pair with the highest work of separation less the cost of its two cuts, which is the potential's less what the bare slabs gain in DFT.", "check_against_measurements": {"summary": "The works were compared with published values for 30 pairs. The 6 pairs of solid elements, whose values rest on estimated surface energies, were 0.27 J/m² off (root mean square), but the 24 of a metal on a carbide, nitride or boride, mostly measured as liquid drops and then raised by 28% (the median by which the solid metals' calculated surface energies exceed their liquids' measured surface tensions), were 1.3 J/m² too high on average, and their differences hardly beat predicting none (1.15 against 1.26 J/m²). The work functions of 41 faces, nearly all of elements, were 0.31 eV off, and 0.11 eV too low on average. Works between other compounds, and the distance, are unchecked. About a fifth of the library was added after this comparison: most of its magnets, ordered alloys and semimetals, every crystal of over 24 atoms, and those with Pr, Nd or a noble gas.", "properties": {"work of separation": {"bar": "missed, with an error in a change of 1.18 J/m², against a bar of 0.45 and 1.44 for predicting no change", "least_change_taken_as_resolved": "1.45 J/m²"}, "contact potential": {"bar": "missed, with an error in a change of 0.41 eV, against a bar of 0.30 and 0.82 for predicting no change", "least_change_taken_as_resolved": "0.45 eV"}}}, "warnings": ["Nothing tests how far the two crystals would react in time, or whether this interface could be grown. Other faces, endings or oxygen contents can give very different values."], "substrate": {"formula": "MoSi2", "space_group": "I4/mmm", "lattice_lengths_A": [3.198, 3.198, 7.817], "face": "(001)", "cells_in_the_ending": 1, "outer_planes_before_relaxing": "Si, Mo at 1.3 Å, Si at 2.6 Å", "on_the_relaxed_bare_face": "each element's outermost atom lies at a depth of 0.0 Å for Si and 1.2 Å for Mo", "bare_work_function_eV": 4.57}, "film": {"formula": "Ta", "space_group": "Im-3m", "lattice_lengths_A": [3.294, 3.294, 3.294], "face": "(100)", "cells_in_the_ending": 1, "outer_planes_before_relaxing": "Ta, Ta at 1.6 Å", "note": "The lattice lengths are the unstrained crystal's, and the bare levels the strained film's.", "bare_work_function_eV": 4.23}, "fit": "1 cell of Ta(100) on 1 of MoSi₂(001), with [010] along [100], in 10.2 Å² and 16 atoms; the film is strained by −2.9% and −2.9% in the plane and +4.1% along its normal", "values": {"work_of_separation_J_per_m2": 5.03, "shortest_distance_across_A": 2.7, "contact_potential_eV": -0.33}, "standard_errors": {}, "definitions": {"work_of_separation_J_per_m2": "The energy to part the interface into two relaxed slabs, with the film still strained.", "shortest_distance_across_A": "The shortest distance between an atom of the substrate and one of the film.", "contact_potential_eV": "The film's work function less the substrate's, on the bare faces that join."}, "search": ["the learned potential PET-MAD, with D3's dispersion, relaxed 32 placings, and has a work of separation of 5.12 J/m² for this one", "MoSi₂ ends, before relaxing and in one cell of its face, in Si, Mo at 1.3 Å, Si at 2.6 Å"], "other_endings": [], "bonding": "shortest distance across 2.70 Å (Ta–Si, the film's atom first); contacts within 1.17 times their covalent radii and 0.7 Å of both atoms' shortest: Ta–Si 48.9 per nm² at 2.70–3.10 Å, Ta–Mo 9.8 per nm² at 2.81 Å", "structure": {"cell_A": [[3.198, 0.0, 0.0], [0.0, 3.198, 0.0], [0.0, 0.0, 35.84]], "symbols": "Si Mo Si Si Mo Si Si Mo Si Ta Ta Ta Ta Ta Ta Ta", "substrate_atoms": 9, "positions_from_the_learned_potential_A": [[1.6, 1.6, 7.06], [3.2, 3.2, 8.3], [1.6, 1.6, 9.56], [3.2, 0.0, 10.86], [1.6, 1.6, 12.14], [3.2, 0.0, 13.43], [1.6, 1.6, 14.74], [3.2, 0.0, 15.98], [1.6, 1.6, 17.35], [3.19, 0.0, 28.78], [1.59, 1.6, 27.24], [3.19, 0.0, 25.52], [1.6, 1.6, 23.79], [3.2, 0.01, 22.09], [1.6, 1.6, 20.4], [3.2, 0.0, 18.81]], "relaxed_positions_A": [[1.6, 1.6, 7.06], [3.2, 3.2, 8.3], [1.6, 1.6, 9.56], [3.2, 0.0, 10.86], [1.6, 1.6, 12.14], [3.2, 0.0, 13.42], [1.6, 1.6, 14.76], [3.2, -0.0, 16.07], [1.6, 1.6, 17.41], [3.19, 0.0, 28.87], [1.59, 1.6, 27.33], [3.19, 0.0, 25.62], [1.6, 1.6, 23.89], [3.2, 0.0, 22.17], [1.6, 1.6, 20.51], [3.2, 0.0, 18.88]], "largest_force_eV_per_A": 0.035}, "run_times": ["structure search with the learned potential PET-MAD and D3 (16 atoms): 57 s on 16 vCPUs (AMD EPYC).", "r²SCAN+rVV10 relaxation of a slab in our DFT code, 2 runs (9 to 16 atoms): 41 to 49 s each on 16 vCPUs (Intel Xeon).", "r²SCAN+rVV10 single point of a slab in our DFT code, 2 runs (9 to 16 atoms): 16 to 37 s each on 16 vCPUs (Intel Xeon).", "r²SCAN+rVV10 relaxation of a slab in our DFT code (7 atoms): 42 s on 16 vCPUs (Intel Xeon).", "r²SCAN+rVV10 single point of a slab in our DFT code (7 atoms): 30 s on 16 vCPUs (Intel Xeon)."]}